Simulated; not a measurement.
{"formula": "Y2Rh5Ga2Bi", "space_group": "P4/mbm", "property": "plasma frequency and Fermi velocity", "method": {"name": "r²SCAN", "program": "The DFT code and BoltzTraP2 26.3.1", "known_error": "In our tests on 28 metals, its plasma frequencies missed the measured ones by 13% in the median and were mostly too high, most of all in the magnets Fe and FeSn, at 1.7 and 2.6 times the measured."}, "notes": ["BoltzTraP2 interpolated the bands from 170 irreducible k-points. The sums over the Fermi surface are at 300 K, without spin–orbit coupling. The plasma frequency is Drude's, unscreened. All electrons are taken to have one mean free path λ, which isn't calculated. Correlations that make electrons heavier are left out."], "caution": "Some of these results are doubtful; see the notes after them.", "values": {"plasma_frequency_eV": 3.2, "rms_fermi_velocity_1e5_m_per_s": 5.6, "resistivity_times_mean_free_path_1e-16_ohm_m2": 28.4, "lowest_plasma_frequency_eV": 1.31, "highest_plasma_frequency_eV": 5.21, "resistivity_times_mean_free_path_along_best_axis_1e-16_ohm_m2": 10.8, "resistivity_times_mean_free_path_along_worst_axis_1e-16_ohm_m2": 159}, "structure": {"cell": {"a": 9.79, "c": 3.647}, "sites": [["Y", "4g", 0.1759, 0.6759, 0], ["Rh", "2c", 0, 0.5, 0.5], ["Rh", "8j", 0.0703, 0.2137, 0.5], ["Ga", "4g", 0.3797, 0.8797, 0], ["Bi", "2a", 0, 0, 0]], "relaxed_in": "r²SCAN", "starting_structure": "a calculated one from the Alexandria database"}, "ground_state": {"method": "r²SCAN", "program": "dft", "energy_above_hull_meV_per_atom": 0, "magnetic_order": "none"}, "notes_on_the_results": {"notes": ["The plasma frequency is 1.31 eV in the ab plane and 5.21 along c, with a root mean square of 3.20. On their own k-mesh, these sums have 0.22 states per eV and atom at the Fermi level.", "The resistivity times λ is 159 × 10⁻¹⁶ Ω m² in the ab plane and 10.8 along c, with a harmonic mean of 28.4.", "Its free electrons move almost only along one direction. Such a metal often opens a gap by a Peierls distortion, which needs a larger cell or less symmetry than the relaxation allows."]}, "run_times": {"this_property": ["r²SCAN single point with band energies, 5 runs (20 atoms, 126 k-points): from 16 s (bands at 36 k-points) to 75 s (bands at 320 k-points) on 16 vCPUs (Intel Xeon), summing to 3.9 min.", "BoltzTraP2, band interpolation and Boltzmann transport, 3 runs (20 atoms, 9 bands): from 2 s (36 irreducible k-points) to 3 s (170 irreducible k-points) on 4 vCPUs (Intel Xeon), summing to 8 s.", "Together these used 63 vCPU-minutes."]}}